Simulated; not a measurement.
{"formula": "Si", "space_group": "Cmcm", "property": "point defect", "of": {"defect": "interstitial H"}, "method": {"name": "HSE06 supercell at one k-point, with the atoms held where r²SCAN left them after a search in PBEsol, and corrected for its size", "program": "VASP 6.6.1, with our DFT code for the band gap and the permittivities, and pydefect 0.10.1 for the correction", "known_error": "Hydrogen's levels were 0.09 eV from measured ones on average in eight semiconductors."}, "notes": ["Charges from +1 to −1 were calculated, in a supercell of 60 atoms whose images lie 10.7 Å apart. There, at one mean-value k-point, away from Γ, VASP relaxed ten defect structures with PBEsol, and then, with r²SCAN, the best at each charge that the defect held. A relaxation stops, often at its first step in the second functional, once it is predicted to gain under 4 meV more in the first or 8 meV in the second, and that gain is counted. One that runs out of steps may have up to 50 meV left. The size correction (after Kumagai and Oba) uses a static permittivity of 10.4 to 12.9 by axis.", "Only its likeliest places were calculated, so a lower one may have been missed. Only the nearest neighbours are listed, so longer bonds may be left out."], "caution": "The crystal's structure or ground state is in some doubt; see the notes after the results.", "values": {"host_band_gap_eV": 1.03, "stable_charges": [1, -1], "transition_levels": [{"charges": "+1/-1", "above_valence_band_eV": 0.67, "below_conduction_band_eV": 0.36}]}, "structure": {"cell": {"a": 3.83, "b": 10.719, "c": 12.685}, "sites": [["Si", "8f", 0, 0.0287, 0.0906], ["Si", "8f", 0, 0.2427, 0.0549], ["Si", "8f", 0, 0.4287, 0.1573]], "relaxed_in": "r²SCAN", "starting_structure": "a calculated one from the Materials Project"}, "ground_state": {"method": "r²SCAN", "program": "our DFT code", "energy_above_hull_meV_per_atom": 110, "magnetic_order": "none"}, "notes_on_the_results": {"notes": ["VASP then ran HSE06 on three of the defect's structures and on the perfect cell, with the atoms held. Those are the states that were stable in r²SCAN or might become so, and the hybrid hasn't tested any other charge. The valence-band top is the perfect cell's highest level, moved by r²SCAN's step from its k-point to the true top, and the gap of 1.0 eV is HSE06's by our DFT code.", "As the Fermi level rises through the gap, the defect's charge goes from +1 to −1. (+1/−1) lies 0.67 eV above the valence-band top and 0.36 eV below the conduction-band bottom. It takes more than one electron at once (negative U), and there the charge 0 lies 0.33 eV higher by a hydrogen-like estimate.", "Counting from the valence-band top, the study from r²SCAN's energies, in the same gap, has (+1/−1) at 0.63 eV.", "At a charge of +1, it has 2 Si at 1.63 Å. At a charge of −1, it has 1 Si at 1.61 Å.", "The remaining notes are on the crystal's structure and ground state.", "Another structure of this formula, a measured one (COD 4104917) in space group Fd-3m, lies 110 meV per atom below the crystal.", "At its size, the gap in r²SCAN is typically 20 to 40% too narrow, by our tests, and can be under half the real one."]}, "run_times": {"this_property": ["Our DFT code, r²SCAN single point (12 atoms, 40 k-points): 6 s on 4 vCPUs (AMD EPYC).", "Our DFT code, HSE06 single point with band energies (12 atoms, 96 k-points, bands at 2 k-points): 2.2 min on 16 vCPUs (AMD EPYC).", "Our DFT code, r²SCAN single point with band energies (12 atoms, 96 k-points, bands at 4 k-points): 9 s on 4 vCPUs (AMD EPYC).", "Our DFT code, r²SCAN DFPT Γ-point phonons, permittivity and Born charges with their ground state (12 atoms, 180 k-points, 640-point k-mesh for the density and further k-points of its own for the field's response): 2.1 min on 16 vCPUs (AMD EPYC).", "pydefect, finite-size charge corrections, 12 runs: 2 to 3 s each on 4 vCPUs, summing to 32 s.", "Its runs, timed or not, include those on the perfect crystal, and the semilocal search for the defect's structures."]}}